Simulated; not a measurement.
{"material": "amorphous Ge₃₅S₆₅", "family": "selector and phase-change alloys", "design": {"base": "Ge", "second": "S", "second_percent": 65, "third": null, "third_percent": 0, "fourth": null, "fourth_percent": 0}, "nominal_atomic_percent": {"Ge": 35.0, "S": 65.0}, "method": "One cell of this glass, which learned potentials quenched from the melt and DFT then relaxed. One cell's values scatter about the glass's. The melts were cooled under a load, which was chosen to bring six trial glasses near their measured densities. So fast a quench leaves more disorder than a real glass has, and the composition may really crystallise or unmix. VASP then calculated the cells in r²SCAN+rVV10 at one k-point, without spin. A cell counts as relaxed if no force is over 0.15 eV/Å. A learned potential proposes how the ions follow a strain or a field, and directions in which it slides are pinned. That can leave one cell's modulus a fifth too high. The moduli are Voigt's averages, an upper bound. Neighbours are counted within 0.4 Å of the sum of their covalent radii but not across four-membered rings, and their means are over the atoms. The mean bond length averages each kind of bond's median. The formation energy is from the elements' crystals and molecules, whose runs had their own cutoff and k-meshes, with no correction. The electrons' responses are plain r²SCAN's. The spectrum is of independent electrons on a finer mesh, with the empty bands raised by HSE06's shift. Tauc's line is fitted where α is 100,000 to 400,000 per cm. The index is at 1550 nm, from that spectrum alone. The index leaves out the defects' absorption, below the Tauc gap or under 0.25 eV in r²SCAN. A nearly gapless cell's index can be a fifth from the others'.", "check_against_measurements": {"summary": "Against measurements on chalcogenide films and glasses, this method's mean error, and its root-mean-square error in a change, were: density 3% low and 4% (32 cases, and 1 with no value); Young's modulus 14% low and 20% (32 cases); index 7% high and 11% (18 cases); dielectric constant κ 4% high and 24% (8 cases, and 2 with no value); Tauc gap 22% low and 29% (27 cases). Over amorphous materials of all sorts, they were 1% high and 2% for 50 bond lengths, and 1% high and 13% for 53 coordination numbers. Between like materials the Tauc gap did no better than predicting no change. There were too few cases to judge dielectric constant κ. No formation energy or thermal conductivity was compared.", "properties": {"density": {"bar": "met", "least_change_taken_as_resolved": "10%"}, "Young's modulus": {"bar": "missed, with an error in a change of 20%, against a bar of 13% and 44% for predicting no change", "least_change_taken_as_resolved": "22%"}, "refractive index": {"bar": "missed, with an error in a change of 11%, against a bar of 3.5% and 22% for predicting no change", "least_change_taken_as_resolved": "13%"}, "mean bond length": {"bar": "missed, with an error in a change of 2.7% among films, against a bar of 2% and 22% for predicting no change", "least_change_taken_as_resolved": "4%"}, "mean coordination number": {"bar": "missed, with an error in a change of 13% (15% among films), against a bar of 10% and 69% for predicting no change", "least_change_taken_as_resolved": "17%"}}, "failed": {"Tauc gap, between like materials": "an error in a change of 29%, against a bar of 9% and 24% for predicting no change"}}, "atoms_in_the_cell": {"Ge": 35, "S": 65}, "density_g_per_cm3": 2.82, "youngs_modulus_gpa": 20.319, "mean_coordination": 2.66, "mean_bond_length_angstrom": 2.24, "formation_energy_ev_per_atom": -0.284, "bulk_modulus_gpa": 13.83, "shear_modulus_gpa": 8.094, "failures": [], "structure_from_the_learned_potential": {"cubic_cell_side_angstrom": 13.825, "positions_angstrom": {"Ge": [[8.034, 0.505, 9.87], [13.408, 0.936, 8.793], [13.676, 4.368, 0.701], [5.051, 13.485, 8.406], [3.857, 12.234, 0.344], [3.586, 9.5, 2.256], [11.505, 10.076, 2.518], [2.731, 13.775, 6.091], [11.91, 6.687, 2.534], [13.489, 0.134, 4.494], [12.256, 3.518, 3.594], [7.196, 10.918, 9.03], [2.598, 0.84, 2.731], [9.823, 9.439, 11.027], [4.158, 6.339, 9.416], [5.878, 8.198, 7.388], [10.14, 0.751, 3.702], [2.388, 4.543, 11.879], [10.649, 6.59, 10.973], [2.542, 8.116, 6.792], [0.549, 8.746, 3.966], [5.637, 6.87, 1.497], [9.86, 11.842, 1.854], [6.656, 4.966, 4.302], [3.951, 1.702, 13.524], [12.733, 11.183, 9.97], [13.056, 3.678, 11.32], [13.58, 8.767, 8.458], [6.139, 5.752, 7.044], [6.533, 10.213, 0.747], [7.51, 2.626, 12.157], [6.76, 3.45, 1.179], [11.126, 2.022, 6.675], [12.606, 12.035, 13.349], [10.217, 3.414, 9.392]], "S": [[12.746, 5.856, 10.955], [6.165, 8.215, 13.627], [5.853, 0.947, 9.989], [10.068, 7.909, 12.653], [4.077, 3.083, 11.822], [13.284, 2.607, 13.279], [0.067, 13.088, 10.236], [11.357, 4.065, 7.599], [1.549, 5.516, 13.709], [8.727, 10.353, 0.613], [0.003, 9.462, 10.728], [11.698, 5.395, 0.728], [1.167, 3.595, 10.261], [1.09, 7.157, 5.376], [2.135, 10.307, 3.735], [4.102, 13.075, 2.425], [6.137, 1.444, 0.225], [5.032, 8.357, 9.429], [10.462, 8.1, 9.341], [7.62, 9.587, 7.272], [12.6, 9.973, 4.501], [11.45, 0.186, 7.788], [11.527, 12.991, 4.429], [0.695, 12.862, 6.1], [8.536, 2.284, 8.55], [2.569, 6.141, 7.894], [8.685, 3.513, 0.174], [11.655, 2.125, 10.552], [5.658, 10.221, 2.794], [10.883, 11.411, 11.33], [2.878, 13.699, 12.825], [8.039, 5.119, 6.055], [11.421, 5.417, 4.354], [13.089, 2.299, 5.385], [8.579, 12.611, 8.559], [10.298, 8.167, 2.525], [5.697, 4.772, 9.006], [8.498, 13.259, 2.986], [0.482, 0.111, 2.454], [5.886, 11.935, 13.332], [4.442, 8.753, 5.797], [11.064, 2.2, 2.269], [5.017, 11.406, 9.185], [12.192, 10.674, 7.934], [4.74, 5.115, 5.396], [5.872, 13.482, 6.307], [9.335, 1.952, 5.382], [5.274, 4.944, 0.454], [1.755, 9.858, 7.782], [2.898, 1.733, 4.754], [8.856, 0.699, 11.868], [12.85, 10.148, 0.772], [7.656, 9.964, 10.997], [9.2, 4.91, 10.661], [3.589, 7.29, 2.298], [7.256, 6.691, 3.012], [2.837, 10.268, 0.283], [10.951, 13.237, 0.561], [6.762, 2.96, 3.331], [3.346, 6.486, 11.449], [0.448, 3.873, 2.774], [4.331, 12.272, 5.673], [3.021, 0.556, 8.2], [2.957, 2.62, 1.447], [0.129, 7.482, 2.172]]}}, "structure_relaxed_by_dft": {"cubic_cell_side_angstrom": 13.965, "positions_angstrom": {"Ge": [[8.082, 0.533, 9.98], [13.545, 0.889, 8.867], [13.786, 4.399, 0.682], [5.109, 13.608, 8.511], [3.976, 12.392, 0.397], [3.649, 9.624, 2.278], [11.676, 10.141, 2.544], [2.787, 13.895, 6.133], [12.092, 6.735, 2.591], [13.657, 0.13, 4.53], [12.378, 3.492, 3.584], [7.244, 11.052, 9.186], [2.639, 0.846, 2.764], [9.879, 9.498, 11.128], [4.185, 6.395, 9.49], [5.927, 8.322, 7.513], [10.298, 0.706, 3.737], [2.364, 4.55, 11.987], [10.717, 6.646, 11.052], [2.574, 8.276, 6.876], [0.606, 8.852, 3.986], [5.7, 6.971, 1.505], [9.99, 11.9, 1.892], [6.734, 5.085, 4.332], [4.0, 1.744, 13.694], [12.785, 11.286, 10.071], [13.113, 3.718, 11.424], [13.684, 8.875, 8.51], [6.203, 5.88, 7.098], [6.615, 10.311, 0.788], [7.574, 2.692, 12.275], [6.822, 3.561, 1.181], [11.26, 2.004, 6.719], [12.69, 12.079, 13.457], [10.294, 3.425, 9.446]], "S": [[12.828, 5.903, 11.091], [6.243, 8.322, 13.774], [5.897, 0.986, 10.075], [10.114, 7.949, 12.75], [4.088, 3.121, 11.976], [13.303, 2.656, 13.398], [13.935, 13.206, 10.362], [11.447, 4.054, 7.643], [1.543, 5.525, 13.825], [8.82, 10.322, 0.766], [13.904, 9.572, 10.814], [11.844, 5.493, 0.745], [1.121, 3.561, 10.409], [1.191, 7.283, 5.403], [2.18, 10.433, 3.742], [4.179, 13.236, 2.48], [6.204, 1.546, 0.241], [5.066, 8.417, 9.561], [10.534, 8.174, 9.431], [7.677, 9.715, 7.421], [12.804, 10.103, 4.518], [11.58, 0.158, 7.828], [11.697, 13.098, 4.475], [0.732, 12.993, 6.132], [8.62, 2.266, 8.605], [2.628, 6.257, 7.926], [8.747, 3.62, 0.156], [11.72, 2.162, 10.638], [5.719, 10.334, 2.832], [10.924, 11.478, 11.438], [2.994, 13.841, 12.991], [8.111, 5.236, 6.101], [11.546, 5.399, 4.357], [13.22, 2.301, 5.398], [8.618, 12.751, 8.691], [10.476, 8.217, 2.664], [5.731, 4.832, 9.029], [8.655, 13.323, 3.06], [0.518, 0.123, 2.483], [6.022, 12.08, 13.544], [4.498, 8.923, 5.914], [11.213, 2.128, 2.263], [5.058, 11.536, 9.334], [12.269, 10.805, 8.021], [4.815, 5.272, 5.42], [5.946, 13.571, 6.415], [9.495, 1.984, 5.375], [5.273, 5.03, 0.507], [1.754, 10.005, 7.867], [2.944, 1.728, 4.797], [8.91, 0.75, 11.982], [12.954, 10.173, 0.745], [7.705, 10.054, 11.135], [9.27, 4.962, 10.678], [3.645, 7.407, 2.294], [7.349, 6.78, 2.993], [2.945, 10.424, 0.295], [11.034, 13.28, 0.545], [6.861, 3.081, 3.344], [3.329, 6.492, 11.519], [0.426, 3.856, 2.747], [4.401, 12.39, 5.755], [3.065, 0.535, 8.258], [2.973, 2.64, 1.471], [0.18, 7.522, 2.23]]}}, "run_times": ["melt and quench on a learned NEP in LAMMPS, and an anneal on PET-MAD-S 1.6, 6 runs (100 atoms): 862 to 2,202 s each on 4 vCPUs (AMD EPYC, Intel Xeon).", "r²SCAN+rVV10 relaxation in VASP, 6 runs (100 atoms): 244 to 1,373 s each on 16 vCPUs (AMD EPYC, Intel Xeon).", "r²SCAN response to a field in VASP, 4 runs (100 atoms): 1,299 to 2,143 s each on 16 vCPUs (AMD EPYC, Intel Xeon).", "r²SCAN+rVV10 force constants in VASP, 4 runs (100 atoms): 427 to 1,240 s each on 16 vCPUs (AMD EPYC, Intel Xeon).", "r²SCAN+rVV10 elastic constants in VASP, 6 runs (100 atoms): 688 to 1,077 s each on 16 vCPUs (AMD EPYC, Intel Xeon).", "HSE06 levels in VASP, 4 runs (100 atoms): 141 to 526 s each on 16 vCPUs (AMD EPYC, Intel Xeon).", "r²SCAN optical spectrum in VASP, 4 runs (100 atoms): 365 to 1,320 s each on 16 vCPUs (AMD EPYC, Intel Xeon)."]}